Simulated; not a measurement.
{"formula": "Tl2Cd2(SO4)3", "space_group": "P2_12_12_1", "property": "Bader charges", "method": {"name": "r²SCAN, with Bader's analysis of the density", "program": "our DFT code", "known_error": "In our tests on over 100 crystals, our DFT code's and VASP's mean charges of an element differed by 0.01 e in the median, and by about 0.3 e at most, in perchlorates, where our DFT code's match a calculation with all the electrons."}, "notes": ["A Bader charge is not an oxidation state: in a salt it's usually smaller, and in an alloy it also counts how the atoms share the space.", "Our own script averages the atoms' charges, and gives any maximum of the density on a bond between two like atoms of a non-metal or metalloid to those atoms.", "The values leave out spin–orbit coupling.", "The remaining notes are on the crystal's structure and ground state.", "The gap in r²SCAN is typically 20 to 30% too narrow, by our tests.", "With spin–orbit coupling a gap in r²SCAN is usually too narrow, so it needn't be nearer the real one than the gap without."], "caution": "The crystal's structure or ground state is in some doubt; see the notes after the results.", "values": {"mean_charges_e": {"Tl": 0.87, "Cd": 1.51, "S": 4.08, "O": -1.42}, "mean_basin_volumes_Å3": {"Tl": 28.5, "Cd": 14.4, "S": 3.5, "O": 15.3}}, "structure": {"cell": {"a": 10.342, "b": 10.356, "c": 10.456}, "sites": [["Tl", "4a", 0.059, 0.0373, 0.0519], ["Tl", "4a", 0.1872, 0.3292, 0.6828], ["Cd", "4a", 0.0775, 0.8972, 0.4043], ["Cd", "4a", 0.1682, 0.6856, 0.8414], ["S", "4a", 0.0265, 0.2134, 0.3732], ["S", "4a", 0.1332, 0.994, 0.7119], ["S", "4a", 0.2402, 0.381, 0.0074], ["O", "4a", 0.0067, 0.582, 0.1742], ["O", "4a", 0.0244, 0.3063, 0.2666], ["O", "4a", 0.0269, 0.0866, 0.6928], ["O", "4a", 0.0698, 0.7541, 0.0299], ["O", "4a", 0.0865, 0.8849, 0.7916], ["O", "4a", 0.1074, 0.3292, 0.9941], ["O", "4a", 0.1581, 0.2119, 0.4301], ["O", "4a", 0.171, 0.6991, 0.4291], ["O", "4a", 0.1798, 0.9436, 0.587], ["O", "4a", 0.2167, 0.6162, 0.6419], ["O", "4a", 0.2421, 0.0605, 0.7753], ["O", "4a", 0.2473, 0.515, 0.957]], "relaxed_in": "r²SCAN", "starting_structure": "a measured one from the Crystallography Open Database"}, "ground_state": {"method": "r²SCAN", "program": "our DFT code", "energy_above_hull_meV_per_atom": 0, "magnetic_order": "none"}, "notes_on_the_results": {"notes": ["The remaining notes are on the crystal's structure and ground state.", "The ground state's band edges weren't searched for again with spin–orbit coupling, so its gap with that may be too wide."]}, "run_times": {"this_property": ["Our DFT code, r²SCAN single point with Bader charges (76 atoms, 36 k-points): 3.8 min on 16 vCPUs (Intel Xeon)."]}}